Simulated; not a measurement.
{"formula": "Na4CuPd3O8", "space_group": "C2/m", "property": "electric field gradients and quadrupole couplings", "method": {"name": "r²SCAN+U (U = 3 eV on Cu)", "program": "dft", "known_error": "In our tests on 74 crystals, none a known magnet or with a U, 83 quadrupole couplings lay typically 10% from the measured ones, but small ones can be far off, and in four salts with nearly degenerate d orbitals Fe's Mössbauer splittings were mostly 1.6 to 3 times too large."}, "notes": ["The gradients are for atoms at rest. Vzz is the tensor's principal value of largest size. A coupling is the size of eQVzz/h, for the isotope's tabulated quadrupole moment Q (Stone, IAEA, INDC(NDS)-0833, 2021). A site's number counts its element's sites in the structure's order.", "The remaining notes are on the crystal's structure and ground state.", "In our tests on ten oxides and oxychlorides of divalent Cu, the gap in r²SCAN with a U missed measured ones by 0.4 eV on average, and was from 1.0 too narrow to 0.4 too wide.", "r²SCAN+U can choose the wrong magnetic order, or give one to a crystal that really has none.", "Where Cu is beyond divalent, the gap and the moments can be false: r²SCAN with a U gave both to LaCuO₃, whose films are paramagnetic metals (Wang et al., arXiv:2504.07369, 2025)."], "caution": "Some of these results are doubtful; see the notes after them.", "values": {"sites": {"Na1": {"Vzz_1e21_V_per_m2": -2.36, "asymmetry": 0.33, "isotope": "23Na", "quadrupole_coupling_size_MHz": 5.93, "highest_NQR_line_MHz": 3.02}, "Na2": {"Vzz_1e21_V_per_m2": -1.74, "asymmetry": 0.46, "isotope": "23Na", "quadrupole_coupling_size_MHz": 4.36, "highest_NQR_line_MHz": 2.26}, "Na3": {"Vzz_1e21_V_per_m2": 2.26, "asymmetry": 0.21, "isotope": "23Na", "quadrupole_coupling_size_MHz": 5.67, "highest_NQR_line_MHz": 2.86}, "Cu": {"Vzz_1e21_V_per_m2": -7.38, "asymmetry": 0.24, "Vzz_axis": "along a", "isotope": "63Cu", "quadrupole_coupling_size_MHz": 39.3, "highest_NQR_line_MHz": 19.8}, "Pd1": {"Vzz_1e21_V_per_m2": null}, "Pd2": {"Vzz_1e21_V_per_m2": null}, "O1": {"Vzz_1e21_V_per_m2": -14.6, "asymmetry": 0.24, "isotope": "17O", "quadrupole_coupling_size_MHz": 9.03, "highest_NQR_line_MHz": 2.68}, "O2": {"Vzz_1e21_V_per_m2": -13.4, "asymmetry": 0.25, "isotope": "17O", "quadrupole_coupling_size_MHz": 8.26, "highest_NQR_line_MHz": 2.45}, "O3": {"Vzz_1e21_V_per_m2": 8.23, "asymmetry": 0.9, "isotope": "17O", "quadrupole_coupling_size_MHz": 5.1, "highest_NQR_line_MHz": 1.37}}}, "structure": {"cell": {"a": 11.59, "b": 5.976, "c": 6.049, "beta": 118.66}, "sites": [["Na", "2a", 0, 0, 0], ["Na", "2b", 0, 0.5, 0], ["Na", "4f", 0.25, 0.25, 0.5], ["Cu", "2c", 0, 0, 0.5], ["Pd", "2d", 0, 0.5, 0.5], ["Pd", "4e", 0.25, 0.25, 0], ["O", "4i", 0.2193, 0, 0.1887], ["O", "4i", 0.274, 0, 0.8024], ["O", "8j", 0.0528, 0.2456, 0.7497]], "relaxed_in": "r²SCAN+U (U = 3 eV on Cu)", "starting_structure": "a calculated one from the Alexandria database"}, "ground_state": {"method": "r²SCAN+U", "program": "dft", "energy_above_hull_meV_per_atom": 24, "magnetic_order": "antiferromagnetic"}, "notes_on_the_results": {"notes": ["In 10²¹ V/m², Vzz comes out as −10.7 (asymmetry 0.35) at Pd1 and −1.58 (asymmetry 1.00) at Pd2. That isn't given as a value, since it's what is left of large parts that cancel, on which our codes have disagreed.", "By Löwdin's projections, Cu's d orbitals hold 9.31 electrons, and dxy + dx²−y² − (dxz + dyz)/2 − dz² is −0.58, with z along the axis of Vzz. These counts move charge from anions to cations, so they compare only between sites with like neighbours, and to about 0.03 electron. A positive imbalance makes Vzz more positive, but uneven p orbitals, which aren't counted, often outweigh it.", "The gradients are those of the magnetic state, whose order, uneven filling of the orbitals or slight distortion can give a site a gradient or an asymmetry that the structure's symmetry forbids. Where it makes a site's atoms differ, the largest is given. Vzz runs from −1.58 to +1.56 at Pd2. An NQR line leaves out the hyperfine field of that order, which would split it.", "Where the asymmetry is near 1, Vzz's sign and axis say little.", "The remaining notes are on the crystal's structure and ground state.", "The electrons with a U may settle in several states, and this is the lowest that a search found in this cell."]}, "run_times": {"this_property": ["r²SCAN+U single point with electric field gradients (32 atoms, 120 k-points, spin-polarised): 72 s on 16 vCPUs (Intel Xeon).", "r²SCAN+U single point (32 atoms, 120 k-points, spin-polarised): 1.7 min on 16 vCPUs (Intel Xeon).", "Together these used 46 vCPU-minutes."]}}